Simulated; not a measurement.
{"formula": "Mn2Sc2O7", "space_group": "Fd-3m", "property": "orbital make-up of the electronic states", "method": {"name": "r²SCAN+U (U = 1.7 eV on Mn), with Löwdin's projections of the states", "program": "our DFT code", "known_error": "In our tests on eleven compounds of Cr to Ni, VASP's U, which acts on other orbitals than our DFT code's, gave the d states 1 to 9 points more of the valence edge, in one made the lowest empty state another band's, and moved the d states' centre up by up to 0.4 eV and the anion's p down by up to 0.6 in the five where those were compared, while another choice of orbitals often changes a share by 10 to 60% of itself."}, "notes": ["Our DFT code projects the states on free atoms' orbitals, made orthogonal by Löwdin's method, and our own script averages over energy, so counts and shares are approximate.", "A shell's centre is the mean energy of the middle 80% of its filled states, over all its element's atoms, and its marks are the means around their 10% and 90% points. Its count includes its share of the bonds, so a formally empty shell has one too.", "What a shell has below the lowest energy that is counted, as in the 2s bands of N, O and F, is left out, so its count can be short.", "Energies are from the valence-band top, and states are counted down to −12 eV. A shell may have gaps between its marks, so its centre is a mean and needn't be a level. Weight in a distant band can pull a mark far out, and the centre too.", "The U lowers the filled states of the shell that it acts on and raises the empty ones, so these figures depend on its size.", "The shares of the highest filled and the lowest empty state are means over any states that are degenerate with them. Those within 0.3 eV can differ, since a flatter band nearby can outweigh that state.", "The rest of the states lies in shells that aren't named, such as most elements' outer s, or in no orbital, as between the atoms. Most metals' empty p shells aren't projected on, so their neighbours' counts and shares take in part of that weight.", "The d shell of Sc is wide enough to take in part of the neighbours' states, so its weight in the filled states can be too high.", "The remaining notes are on the crystal's structure and ground state.", "In our tests on oxides, the gap in r²SCAN with a U missed measured ones by 0.5 eV on average, and was about as often too wide as too narrow.", "r²SCAN+U can choose the wrong magnetic order, or give one to a crystal that really has none."], "structure": {"origin_choice": 2, "cell": {"a": 9.59}, "sites": [["Mn", "16c", 0, 0, 0], ["Sc", "16d", 0.5, 0.5, 0.5], ["O", "8b", 0.375, 0.375, 0.375], ["O", "48f", 0.3351, 0.125, 0.125]], "relaxed_in": "r²SCAN+U (U = 1.7 eV on Mn)", "starting_structure": "a calculated one from the Materials Project"}, "values": {"filled_shells": {"Mn 3d": {"electrons_per_atom": 4.7, "centre_eV": -3.76, "lower_mark_eV": -5.8, "upper_mark_eV": -1.2}, "Sc 3d": {"electrons_per_atom": 1.1, "centre_eV": -2.99, "lower_mark_eV": -4.9, "upper_mark_eV": -1.0}, "O 2p": {"electrons_per_atom": 5.0, "centre_eV": -2.71, "lower_mark_eV": -5.2, "upper_mark_eV": -0.7}}, "shares_within_0.3_eV_of_the_valence_band_top_percent": {"O 2p": 92, "Mn 3d": 4, "Sc 3d": 3, "the rest": 1}, "shares_within_0.3_eV_of_the_conduction_band_bottom_percent": {"Mn 3d": 56, "O 2p": 23, "Sc 3d": 11, "the rest": 9}, "shares_of_the_highest_filled_state_percent": {"O 2p": 96, "Sc 3d": 3, "the rest": 1}, "shares_of_the_lowest_empty_state_percent": {"Mn 3d": 58, "O 2p": 18, "Sc 3d": 14, "the rest": 10}, "other_spins_edge_below_the_valence_band_top_eV": 0.05, "other_spins_edge_above_the_conduction_band_bottom_eV": 1.06, "top_and_bottom_have_opposite_spins": true}, "ground_state": {"method": "r²SCAN+U", "program": "our DFT code", "energy_above_hull_meV_per_atom": 0, "magnetic_order": "ferromagnetic"}, "run_times": {"this_property": ["Our DFT code, r²SCAN+U single point with density of states (22 atoms, 5×5×5 k-mesh, 10×10×10 k-mesh for the density of states, spin-polarised): 31 s on 16 vCPUs (AMD EPYC)."]}}